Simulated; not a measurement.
{"formula": "Zn3In2Se6", "space_group": "R3", "property": "point defect", "of": {"defect": "Sn on In's site", "site": ["In", "3a", 0, 0, 0.4964]}, "method": {"name": "DD-RSH-CAM supercell at one k-point, with the atoms held where r²SCAN+rVV10 left them after a search in PBEsol, and corrected for its size", "program": "VASP 6.6.1, with our DFT code for the band gap and the permittivities, and pydefect 0.10.1 for the correction", "known_error": "Seventeen donors' levels were 0.19 eV from measured ones on average, but the six deeper than 0.1 eV were 0.4 off and the worst 1.7."}, "notes": ["Charges from +1 to −1 were calculated, in a supercell of 55 atoms whose images lie 10.4 Å apart. There, at one mean-value k-point, away from Γ, VASP relaxed twelve defect structures with PBEsol, and then, with r²SCAN+rVV10, the best at each charge that the defect held. A relaxation stops, often at its first step in the second functional, once it is predicted to gain under 4 meV more in the first or 8 meV in the second, and that gain is counted. One that runs out of steps may have up to 50 meV left. The size correction (after Kumagai and Oba) uses a static permittivity of 9.7 to 11.1 by axis. Of two sites it is on the one that is lowest at a charge of +1, by 0.04 eV in PBEsol. Its other charges were started only there, and on another site its levels may differ.", "VASP then ran DD-RSH-CAM on four of the defect's structures and on the perfect cell, with the atoms held. Those are the states that were stable in r²SCAN or might become so, and the hybrid hasn't tested any other charge. The valence-band top is the perfect cell's highest level, moved by r²SCAN's step from its k-point to the true top, and the gap of 2.3 eV is DD-RSH-CAM's by our DFT code. DD-RSH-CAM's share of exact exchange falls from 100% at short range to 15% at long range, which is the inverse of the crystal's electronic permittivity, and is half way between at 0.4 Å.", "Only the nearest neighbours are listed, so longer bonds may be left out.", "The remaining notes are on the crystal's structure and ground state.", "The gap in r²SCAN+rVV10 is typically 20 to 30% too narrow, by our tests."], "caution": "Some of these results are doubtful; see the notes after them.", "structure": {"cell": {"a": 6.956, "c": 19.848}, "sites": [["Zn", "9b", 0.0016, 0.3139, 0], ["In", "3a", 0, 0, 0.1632], ["In", "3a", 0, 0, 0.4964], ["Se", "3a", 0, 0, 0.2957], ["Se", "3a", 0, 0, 0.6279], ["Se", "3a", 0, 0, 0.9503], ["Se", "9b", 0.0363, 0.3699, 0.456]], "relaxed_in": "r²SCAN+rVV10", "starting_structure": "a calculated one, made by putting other elements into a structure from the Materials Project or the Crystallography Open Database and relaxing it with the learned potential PET-OMat"}, "values": {"host_band_gap_eV": 2.31, "stable_charges": [1, 0, -1], "further_charges_may_be_stable": true, "transition_levels": [{"charges": "+1/0", "above_valence_band_eV": 1.99, "below_conduction_band_eV": 0.32}, {"charges": "0/-1", "above_valence_band_eV": 2.13, "below_conduction_band_eV": 0.17}]}, "ground_state": {"method": "r²SCAN+rVV10", "program": "our DFT code", "energy_above_hull_meV_per_atom": 19, "magnetic_order": "none"}, "notes_on_the_results": {"notes": ["As the Fermi level rises through the gap, the defect's charge goes from +1 to 0, then −1. (+1/0) lies 1.99 eV above the valence-band top and 0.32 eV below the conduction-band bottom. (0/−1) lies 2.13 eV above the valence-band top and 0.17 eV below the conduction-band bottom.", "Counting from the valence-band top, the study from r²SCAN+rVV10's energies, in HSE06's gap of 1.9 eV, has (+1/0) at 1.39 eV. That puts (+1/0) 0.50 eV below HSE06's conduction-band bottom. That study's energy at a charge of 0 isn't plain r²SCAN's, whose self-interaction tends to spread a carrier. The trapped electron's energy is taken from its orbital, as calculated in the same structure without that carrier. Not all of that study's levels are settled.", "At a charge of +1, it has 4 Se at 2.54 to 2.57 Å, where In had 4 Se at 2.58 to 2.61 Å. At a charge of 0, with one unpaired electron and 91% of the atoms' spin on one Sn and four Se, it has 4 Se at 2.70 Å, where In had 4 Se at 2.58 to 2.61 Å. At a charge of −1, it has 4 Se at 2.82 to 2.89 Å, where In had 4 Se at 2.58 to 2.61 Å.", "With self-interaction taken out, the study in r²SCAN traps an electron 0.50 eV from the conduction-band bottom, at a charge of 0. Methods can differ by half an eV or more on such a carrier, even on one structure.", "No starting structure put a second electron into the first one's distortion, so a state with two may lie lower than any here, which would deepen its level or add one.", "The charge 0 is stable by only 0.07 eV, which is within this method's error, so it may not be stable at all."]}, "run_times": {"this_property": ["Our DFT code, r²SCAN DFPT permittivity and Born charges with their ground state (11 atoms, 98 k-points, further k-points of its own for the field's response): 61 s on 16 vCPUs (AMD EPYC).", "Our DFT code, RPA@r²SCAN dielectric matrix at one q-point with its ground state (11 atoms, 4 k-points, 1,157 empty bands, 150 eV screening cutoff): 19 s on 16 vCPUs (Intel Xeon).", "Our DFT code, DD-RSH-CAM single point (11 atoms, 4×4×4 k-mesh): 3.2 min on 16 vCPUs (Intel Xeon).", "Our DFT code, r²SCAN single point, 2 runs (11 atoms): 11 s (50 k-points) and 24 s (162 k-points) on 4 vCPUs (AMD EPYC).", "Our DFT code, r²SCAN single point with band energies, 4 runs (11 atoms): from 11 s (50 k-points, bands at 3 k-points) to 28 s (81 k-points, bands at 4 k-points) on 4 vCPUs, summing to 77 s.", "Our DFT code, HSE06 single point (11 atoms, 4×4×4 k-mesh): 53 s on 16 vCPUs (AMD EPYC).", "Our DFT code, r²SCAN DFPT Γ-point phonons, permittivity and Born charges with their ground state (11 atoms, 98 k-points, further k-points of its own for the field's response): 72 s on 16 vCPUs (AMD EPYC).", "pydefect, finite-size charge corrections, 19 runs: 2 to 5 s each on 4 vCPUs, summing to 55 s.", "Its runs, timed or not, include those on the perfect crystal, and the semilocal search for the defect's structures."]}}